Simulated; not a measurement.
{"formula": "Y3GaTe6", "space_group": "Cmc2_1", "property": "refractive index and optical absorption", "method": {"name": "r²SCAN+rVV10 by independent particles, moved to HSE06's gap, without excitons, local fields, phonons or spin–orbit coupling", "program": "dft", "known_error": "In our tests on 54 crystals with direct gaps over 1.2 eV, it missed the refractive index measured below the gap by 3% on average, while Abbe numbers were about a quarter too high, and absorption near the edge was often only half the measured."}, "notes": ["If p, d or f levels of Te form a band edge, spin–orbit coupling mixes them, which can brighten a weak or forbidden transition, though not one that parity forbids, and can shrink the spread between polarisations.", "The onsets share the error of HSE06's gap. In our tests on 150 semiconductors to which it gave 1 to 4 eV, HSE06 missed the measured gap by 0.3 eV on average, and was up to about 1 eV too narrow in ionic ones.", "Coordinates of k are in the reciprocal axes of the conventional cell.", "The remaining notes are on the crystal's structure and ground state.", "Without spin–orbit coupling, a narrow gap in r²SCAN+rVV10 of a compound of Sb, Te, Hg or Tl can be too wide as well as too narrow.", "With spin–orbit coupling a gap in r²SCAN+rVV10 is usually too narrow, so it needn't be nearer the real one than the gap without."], "caution": "Some of these results are doubtful; see the notes after them.", "structure": {"cell": {"a": 12.056, "b": 14.832, "c": 7.184}, "sites": [["Y", "4a", 0, 0.0938, 0], ["Y", "8b", 0.1809, 0.4034, 0.1126], ["Ga", "4a", 0, 0.295, 0.6459], ["Te", "4a", 0, 0.2789, 0.2848], ["Te", "4a", 0, 0.4597, 0.7949], ["Te", "8b", 0.1641, 0.0395, 0.3036], ["Te", "8b", 0.1696, 0.2305, 0.8319]], "relaxed_in": "r²SCAN+rVV10", "starting_structure": "a calculated one from the Alexandria database"}, "values": {"refractive_index_at_long_wavelengths": 2.99, "electronic_permittivity": 8.93, "refractive_index_at_589_nm": 3.54, "refractive_index_at_589_nm_by_polarisation": {"along a": 3.62, "along b": 3.38, "along c": 3.62}, "birefringence_at_long_wavelengths": 0.07, "birefringence_at_589_nm": 0.246, "abbe_number": null, "onset_of_direct_absorption_at_1_per_μm_eV": 1.64, "onset_above_band_gap_eV": 0.29, "onset_of_direct_absorption_at_10_per_μm_eV": 2.48, "direct_absorption_at_589_nm_per_μm": 7.1, "efficiency_of_an_ideal_solar_cell_0.5_μm_thick_by_direct_absorption_percent": 22.5}, "ground_state": {"method": "r²SCAN+rVV10", "program": "dft", "energy_above_hull_meV_per_atom": 48, "magnetic_order": "none"}, "notes_on_the_results": {"notes": ["Every transition is moved up by 0.37 eV, which makes the least direct gap 1.49 eV, as in HSE06. The band gap in HSE06 is 1.35 eV, and without phonons nothing is absorbed between the two.", "The transition across r²SCAN+rVV10's least direct gap, at the zone-boundary point k = (0, 1, 0), is forbidden or nearly so: its Kane energy 2|p|²/m is under 0.01 eV. The first transition at that point whose mean Kane energy is 1 eV or more lies 0.95 eV higher.", "Some polarisation reaches 1 per μm at 1.58 eV, and at 1.87 eV all of them do, a spread of 0.29 eV. By axis, it is first reached at 1.58 eV along a, 1.71 eV along b and 1.87 eV along c. In between, the strongest absorption falls back to 1.4 per μm, at 1.73 eV.", "Up to 8 eV, the mean ε₂, smoothed by 0.1 eV, has a peak of 13 at 4.5 eV.", "Light of 589 nm lies above the direct gap, so the index there is the real part of a complex one, which we haven't tested and which can change fast with the wavelength. The mean index rises by 0.4401 from 656 to 486 nm, for an Abbe number of 5.8, which doesn't count, since the crystal absorbs at or near those wavelengths.", "Sunlight (AM1.5G) offers 34.8 mA/cm² above the band gap of 1.35 eV, of which a film 500 nm thick on a mirror, with no reflection at its front, absorbs 23.5 by direct transitions. With only the radiative loss of a perfect absorber with that gap, a film's efficiency would be 22.5%.", "Spin–orbit coupling, which is left out, narrows the least direct gap by 0.15 eV, and may move the onsets by as much.", "The remaining notes are on the crystal's structure and ground state.", "The ground state's band edges weren't searched for again with spin–orbit coupling, so its gap with that may be too wide."]}, "run_times": {"this_property": ["HSE06 single point with band energies (20 atoms, 36 k-points, bands at 9 k-points): 76 s on 32 vCPUs (AMD EPYC).", "r²SCAN+rVV10 single point with independent-particle optics (20 atoms, 54 k-points, 283 bands, k·p interpolation between the k-points): 93 s on 16 vCPUs (AMD EPYC).", "r²SCAN+rVV10 single point with independent-particle optics (20 atoms, 54 k-points, 1 k-point for the optics, 63 empty bands): 48 s on 16 vCPUs (AMD EPYC).", "Together these used 78 vCPU-minutes."]}}